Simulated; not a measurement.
{"formula": "BaInCr2O8", "space_group": "P-3", "property": "Bader charges", "method": {"name": "r²SCAN+U (U = 1 eV on Cr), with Bader's analysis of the density", "program": "our DFT code", "known_error": "In our tests on over 100 crystals, our DFT code's and VASP's mean charges of an element differed by 0.01 e in the median, and by about 0.3 e at most, in perchlorates, where our DFT code's match a calculation with all the electrons."}, "notes": ["Sites are numbered by element in the order of the structure's list, and are given only where an element's atoms differ by 0.05 e or more.", "A Bader charge is not an oxidation state: in a salt it's usually smaller, and in an alloy it also counts how the atoms share the space.", "Our own script averages the atoms' charges, and gives any maximum of the density on a bond between two like atoms of a non-metal or metalloid to those atoms.", "Electrons between the atoms, as in an electride, count as an atom's unless the density has a maximum there.", "The remaining notes are on the crystal's structure and ground state.", "r²SCAN+U can choose the wrong magnetic order, or give one to a crystal that really has none."], "caution": "The crystal's structure or ground state is in some doubt; see the notes after the results.", "structure": {"cell": {"a": 5.291, "c": 7.578}, "sites": [["Ba", "1a", 0, 0, 0], ["In", "1b", 0, 0, 0.5], ["Cr", "2d", "1/3", "2/3", 0.2524], ["O", "2d", "1/3", "2/3", 0.037], ["O", "6g", 0.0699, 0.3371, 0.318]], "relaxed_in": "r²SCAN+U (U = 1 eV on Cr)", "starting_structure": "a calculated one from the Alexandria database"}, "values": {"mean_charges_e": {"Ba": 1.69, "In": 2.08, "Cr": 2.15, "O": -1.01}, "charges_of_unlike_sites_e": {"O1": -0.93, "O2": -1.03}, "mean_basin_volumes_Å3": {"Ba": 24.2, "In": 11.7, "Cr": 7.5, "O": 16.6}}, "ground_state": {"method": "r²SCAN+U", "program": "our DFT code", "energy_above_hull_meV_per_atom": 86, "magnetic_order": "ferromagnetic"}, "notes_on_the_results": {"notes": ["The remaining notes are on the crystal's structure and ground state.", "In its magnetic order, a distortion strains the crystal by up to 0.9% and shifts atoms by up to 0.09 Å, which is averaged out in the structure that is given.", "The ground state's Fermi level lies about 0.3 eV above a gap of about 2.4 eV, with 1 electron between them for every 12 atoms.", "The crystal comes out as a metal with its U, which suits insulators: a U favours moments, and an order of charges or orbitals that would open a gap can be missed."]}, "run_times": {"this_property": ["Our DFT code, r²SCAN+U single point with Bader charges (12 atoms, 600 k-points, spin-polarised): 89 s on 16 vCPUs (AMD EPYC)."]}}